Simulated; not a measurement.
{"series": "Capture at the (-1/-2) level of interstitial Si, in several hosts", "what_changes": "the host", "about": "These values are gathered from the members' own records, and the series may have further members that aren't given here. A pair of members is compared in the methods that have both. The methods disagree on it if two put it in opposite orders, each by more than any stated margin, and it's otherwise too close to tell if one is within that margin. Signs are counted likewise. A percentage is null where the mean size is within the margin. Agreement between methods doesn't show that they're right.", "quantities": [{"quantity": "the level above the valence band, in eV", "methods_and_checks": ["DFT, in supercells of 120 to 224 sites, with the screened hybrid HSE06, r²SCAN with 1/ε∞ of exact exchange (DD-r²SCAN), the middle-range hybrid HISS and plain r²SCAN. Each has its own band edges and its own curves, along the line between the two charges' minima. A small v is a vacancy. HSE06's levels passed their lab check, missing 55 measured ones, mostly in Si, Ge and GaN, by 0.13 eV on average (10% of the gap), while HISS's and r²SCAN's failed it. HSE06's differences within a host missed by 0.14 eV, nearly their own mean size, its only three in oxides were about 0.4 eV too shallow, and no gate oxide or silicon nitride was checked."], "members": [{"member": "Si_i in 4H-SiC", "note": "-1 is never the stable charge. Its own record has further notes.", "HSE06": 2.88, "DD-r²SCAN": 3.06, "HISS": 3.28, "r²SCAN": 2.48}, {"member": "Si_i in β-Si₃N₄", "HSE06": 4.58, "DD-r²SCAN": 5.3, "HISS": 5.36, "r²SCAN": 3.93}], "agreement": {"margin": 0.03, "all methods": {"on_each_member's_sign": {"agree": 2, "disagree": 0}, "on_each_pair's_order": {"agree": 1, "disagree": 0}}, "DD-r²SCAN against HSE06": {"on_each_member's_sign": {"agree": 2, "disagree": 0}, "on_each_pair's_order": {"agree": 1, "disagree": 0}, "mean_difference": 0.45, "mean_absolute_difference_as_percent_of_the_mean_size": 12.1, "mean_absolute_difference_in_changes_between_members_as_percent_of_their_mean_size": 31.8}, "HISS against HSE06": {"on_each_member's_sign": {"agree": 2, "disagree": 0}, "on_each_pair's_order": {"agree": 1, "disagree": 0}, "mean_difference": 0.59, "mean_absolute_difference_as_percent_of_the_mean_size": 15.8, "mean_absolute_difference_in_changes_between_members_as_percent_of_their_mean_size": 22.4}, "r²SCAN against HSE06": {"on_each_member's_sign": {"agree": 2, "disagree": 0}, "on_each_pair's_order": {"agree": 1, "disagree": 0}, "mean_difference": -0.525, "mean_absolute_difference_as_percent_of_the_mean_size": 14.1, "mean_absolute_difference_in_changes_between_members_as_percent_of_their_mean_size": 14.7}}}, {"quantity": "the mean of the two charges' relaxation energies, in eV", "methods_and_checks": ["DFT, in supercells of 120 to 224 sites, with the screened hybrid HSE06, r²SCAN with 1/ε∞ of exact exchange (DD-r²SCAN), the middle-range hybrid HISS and plain r²SCAN. Each has its own band edges and its own curves, along the line between the two charges' minima. A small v is a vacancy. These missed their lab check: 20 in HSE06, mostly in GaN, were too large by 0.17 eV on average (53% of their mean), as an offset and not a factor, though changes within a host were good to 28%."], "members": [{"member": "Si_i in 4H-SiC", "note": "-1 is never the stable charge. Its own record has further notes.", "HSE06": 0.47, "DD-r²SCAN": 0.52, "HISS": 0.58, "r²SCAN": 0.44}, {"member": "Si_i in β-Si₃N₄", "HSE06": 1.25, "DD-r²SCAN": 1.31, "HISS": 1.32, "r²SCAN": 1.23}], "agreement": {"margin": 0.03, "all methods": {"on_each_member's_sign": {"agree": 2, "disagree": 0}, "on_each_pair's_order": {"agree": 1, "disagree": 0}}, "DD-r²SCAN against HSE06": {"on_each_member's_sign": {"agree": 2, "disagree": 0}, "on_each_pair's_order": {"agree": 1, "disagree": 0}, "mean_difference": 0.055, "mean_absolute_difference_as_percent_of_the_mean_size": 6.4, "mean_absolute_difference_in_changes_between_members_as_percent_of_their_mean_size": 1.3}, "HISS against HSE06": {"on_each_member's_sign": {"agree": 2, "disagree": 0}, "on_each_pair's_order": {"agree": 1, "disagree": 0}, "mean_difference": 0.09, "mean_absolute_difference_as_percent_of_the_mean_size": 10.5, "mean_absolute_difference_in_changes_between_members_as_percent_of_their_mean_size": 5.1}, "r²SCAN against HSE06": {"on_each_member's_sign": {"agree": 2, "disagree": 0}, "on_each_pair's_order": {"agree": 1, "disagree": 0}, "mean_difference": -0.025, "mean_absolute_difference_as_percent_of_the_mean_size": 2.9, "mean_absolute_difference_in_changes_between_members_as_percent_of_their_mean_size": 1.3}}}, {"quantity": "the classical barrier to capturing an electron, in eV, where the level is in the gap and the curves give one under 2.5", "methods_and_checks": ["DFT, in supercells of 120 to 224 sites, with the screened hybrid HSE06, r²SCAN with 1/ε∞ of exact exchange (DD-r²SCAN), the middle-range hybrid HISS and plain r²SCAN. Each has its own band edges and its own curves, along the line between the two charges' minima. A small v is a vacancy. These missed their lab check: half of 16 in HSE06 were 0.12 to 2.3 eV where the measured activation energy is under 0.09, so a high one doesn't show that the real capture is slow."], "members": [{"member": "Si_i in 4H-SiC", "note": "-1 is never the stable charge. Its own record has further notes.", "HSE06": 0.03, "DD-r²SCAN": 0.0, "HISS": 0.01, "r²SCAN": 0.06}, {"member": "Si_i in β-Si₃N₄", "HSE06": 0.06, "r²SCAN": 0.01}]}]}